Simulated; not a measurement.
{"material": "amorphous Si₇₅Ba₂₅ oxide", "family": "silicate glasses and oxynitrides", "design": {"base": "Si", "second": "Ba", "second_percent": 25, "third": null, "third_percent": 0, "fourth": null, "fourth_percent": 0, "nitrogen": 0}, "nominal_atomic_percent": {"Ba": 9.09, "O": 63.64, "Si": 27.27}, "method": "One cell of this glass, which learned potentials quenched from the melt and DFT then relaxed. One cell's values scatter about the glass's. Springs kept the hot anions from pairing. So fast a quench leaves more disorder than a real glass has, and the composition may really crystallise or unmix. VASP then calculated the cells in r²SCAN+rVV10 at one k-point, without spin. A cell counts as relaxed if no force is over 0.15 eV/Å. A learned potential proposes how the ions follow a strain or a field, and directions in which it slides are pinned. That can leave one cell's modulus a fifth too high. The moduli are Voigt's averages, an upper bound. Neighbours are counted within 1.32 times the cation's usual distance to its three nearest anions, and their means are over the cations. The mean bond length averages each kind of bond's median. The formation energy is from the elements' crystals and molecules, whose runs had their own cutoff and k-meshes, with no correction. The electrons' responses are plain r²SCAN's. The spectrum is of independent electrons on a finer mesh, with the empty bands raised by HSE06's shift. Tauc's line is fitted where α is 30,000 to 200,000 per cm, and no gap is given where it ends well below the cells' lowest transitions. The index is at 633 nm, from ε∞ in a finite field, with that spectrum's dispersion.", "check_against_measurements": {"summary": "Against measurements on dense films and bulk glasses of oxides and oxynitrides, this method's mean error, and its root-mean-square error in a change, were: density 1% low and 5% (45 cases); Young's modulus 18% low and 21% (29 cases); index 1% high and 3% (34 cases); dielectric constant κ 3% low and 37% (76 cases); Tauc gap 13% low and 23% (31 cases, and 1 with no value). Over amorphous materials of all sorts, they were 1% high and 2% for 50 bond lengths, and 1% high and 13% for 53 coordination numbers. No formation energy or thermal conductivity was compared.", "properties": {"density": {"bar": "met", "least_change_taken_as_resolved": "12%"}, "Young's modulus": {"bar": "missed, with an error in a change of 21% (23% among films), against a bar of 11% and 64% for predicting no change", "least_change_taken_as_resolved": "26%"}, "refractive index": {"bar": "missed, with an error in a change of 4.1% among films, against a bar of 3.5% and 19% for predicting no change", "least_change_taken_as_resolved": "7%"}, "dielectric constant κ": {"bar": "missed, with an error in a change of 37% (45% among films), against a bar of 15% and 90% for predicting no change", "least_change_taken_as_resolved": "57%"}, "Tauc gap": {"bar": "missed, with an error in a change of 23%, against a bar of 9% and 39% for predicting no change", "least_change_taken_as_resolved": "26%"}, "mean bond length": {"bar": "missed, with an error in a change of 2.7% among films, against a bar of 2% and 22% for predicting no change", "least_change_taken_as_resolved": "4%"}, "mean coordination number": {"bar": "missed, with an error in a change of 13% (15% among films), against a bar of 10% and 69% for predicting no change", "least_change_taken_as_resolved": "17%"}}}, "atoms_in_the_cell": {"Ba": 9, "O": 63, "Si": 27}, "density_g_per_cm3": 3.29, "youngs_modulus_gpa": 55.921, "mean_coordination": 4.833, "mean_bond_length_angstrom": 2.093, "formation_energy_ev_per_atom": -3.093, "bulk_modulus_gpa": 40.826, "shear_modulus_gpa": 21.986, "failures": [], "structure_from_the_learned_potential": {"cubic_cell_side_angstrom": 11.542, "positions_angstrom": {"Ba": [[1.112, 10.173, 7.122], [9.493, 10.744, 9.412], [9.771, 1.663, 5.985], [11.057, 8.225, 0.561], [6.17, 6.864, 5.868], [4.836, 11.252, 6.099], [10.877, 3.642, 9.951], [1.846, 11.077, 2.273], [4.808, 1.464, 9.719]], "O": [[7.127, 0.368, 10.218], [4.203, 8.964, 10.955], [0.085, 9.188, 2.78], [10.648, 8.839, 5.255], [2.831, 4.285, 7.301], [0.35, 11.537, 9.108], [7.157, 7.052, 2.766], [3.612, 2.048, 0.295], [6.019, 5.778, 7.971], [9.055, 5.261, 2.796], [0.6, 5.434, 6.262], [2.465, 10.93, 10.694], [10.931, 8.625, 8.359], [8.155, 9.733, 4.846], [3.917, 6.506, 9.44], [6.62, 4.824, 3.906], [1.909, 4.102, 11.226], [11.077, 6.786, 3.625], [8.199, 2.242, 3.288], [0.004, 10.718, 0.061], [9.669, 10.767, 6.788], [8.151, 5.329, 10.659], [4.074, 10.558, 8.657], [1.835, 6.808, 11.056], [4.201, 8.738, 5.428], [7.075, 1.365, 5.58], [3.287, 9.196, 1.907], [2.932, 6.691, 6.306], [1.537, 2.717, 1.868], [10.479, 3.628, 7.393], [11.32, 5.525, 0.387], [2.326, 8.651, 9.24], [9.409, 0.007, 3.222], [8.371, 0.937, 0.962], [9.385, 1.728, 10.197], [8.898, 7.659, 9.533], [8.198, 7.69, 0.429], [4.285, 2.061, 7.159], [5.578, 2.381, 3.555], [4.334, 6.857, 1.221], [4.637, 4.129, 5.362], [6.803, 11.507, 3.397], [5.583, 4.721, 10.435], [0.491, 1.646, 3.978], [1.547, 8.269, 4.779], [8.237, 9.432, 2.277], [8.694, 8.254, 6.932], [2.509, 2.701, 5.239], [4.303, 4.583, 2.695], [11.384, 4.162, 3.409], [6.884, 4.828, 1.3], [2.061, 5.693, 1.847], [1.097, 1.617, 11.077], [0.675, 1.077, 6.474], [2.506, 0.064, 4.846], [9.784, 5.13, 5.276], [7.155, 2.836, 11.15], [1.527, 6.215, 8.523], [6.342, 7.185, 10.181], [5.908, 8.893, 1.305], [3.547, 6.773, 3.786], [10.505, 2.145, 1.964], [10.009, 6.113, 7.743]], "Si": [[1.6, 1.339, 5.223], [4.342, 8.51, 0.98], [7.301, 8.264, 1.68], [9.323, 9.459, 5.975], [2.429, 7.062, 9.572], [0.922, 0.022, 10.583], [1.988, 5.634, 7.071], [8.019, 1.444, 10.967], [2.16, 2.597, 0.342], [3.063, 7.716, 5.021], [3.35, 9.817, 9.864], [7.467, 5.448, 2.66], [9.732, 7.653, 8.106], [0.238, 2.727, 2.801], [9.147, 1.351, 2.289], [0.075, 8.275, 4.06], [1.357, 5.481, 0.393], [10.359, 5.35, 3.765], [5.442, 6.022, 9.411], [6.89, 1.522, 4.029], [8.127, 10.55, 3.436], [3.609, 3.221, 6.326], [5.212, 3.93, 3.862], [3.56, 6.003, 2.366], [7.879, 6.945, 10.543], [10.617, 5.029, 6.693], [6.924, 4.4, 11.283]]}}, "structure_relaxed_by_dft": {"cubic_cell_side_angstrom": 11.486, "positions_angstrom": {"Ba": [[1.13, 10.107, 7.071], [9.469, 10.686, 9.386], [9.702, 1.658, 5.939], [10.952, 8.259, 0.592], [6.12, 6.792, 5.811], [4.84, 11.18, 6.082], [10.819, 3.678, 9.889], [1.93, 11.06, 2.244], [4.78, 1.499, 9.653]], "O": [[7.078, 0.367, 10.097], [4.206, 8.931, 10.923], [0.103, 9.232, 2.785], [10.608, 8.79, 5.25], [2.798, 4.268, 7.289], [0.376, 11.485, 9.057], [7.114, 6.995, 2.827], [3.632, 2.117, 0.309], [5.929, 5.703, 7.915], [9.011, 5.199, 2.765], [0.608, 5.462, 6.208], [2.506, 10.931, 10.644], [10.909, 8.576, 8.339], [8.113, 9.665, 4.824], [3.868, 6.474, 9.44], [6.583, 4.727, 3.891], [1.886, 4.154, 11.184], [11.004, 6.797, 3.544], [8.091, 2.22, 3.172], [0.051, 10.725, 0.096], [9.601, 10.718, 6.774], [8.101, 5.246, 10.58], [4.121, 10.51, 8.615], [1.778, 6.842, 11.036], [4.205, 8.722, 5.397], [7.051, 1.313, 5.502], [3.257, 9.08, 1.937], [2.953, 6.685, 6.305], [1.529, 2.734, 1.852], [10.487, 3.6, 7.32], [11.218, 5.542, 0.44], [2.326, 8.645, 9.205], [9.367, 0.01, 3.203], [8.389, 0.849, 0.885], [9.324, 1.76, 10.082], [8.882, 7.606, 9.535], [8.138, 7.551, 0.474], [4.234, 2.03, 7.114], [5.478, 2.307, 3.533], [4.343, 6.785, 1.202], [4.6, 4.101, 5.344], [6.754, 11.404, 3.316], [5.524, 4.664, 10.384], [0.478, 1.618, 3.933], [1.554, 8.206, 4.743], [8.248, 9.344, 2.262], [8.657, 8.197, 6.93], [2.456, 2.709, 5.205], [4.25, 4.518, 2.672], [11.35, 4.158, 3.421], [6.819, 4.826, 1.29], [2.028, 5.714, 1.881], [1.125, 1.669, 10.985], [0.653, 1.045, 6.43], [2.515, 0.065, 4.809], [9.731, 5.17, 5.246], [7.095, 2.782, 11.159], [1.493, 6.205, 8.499], [6.311, 7.125, 10.117], [5.889, 8.845, 1.342], [3.603, 6.719, 3.795], [10.434, 2.176, 1.94], [9.973, 6.06, 7.747]], "Si": [[1.582, 1.325, 5.182], [4.332, 8.443, 0.991], [7.271, 8.182, 1.712], [9.275, 9.402, 5.964], [2.389, 7.057, 9.552], [0.952, 0.064, 10.529], [1.982, 5.634, 7.048], [7.977, 1.424, 10.871], [2.168, 2.645, 0.333], [3.074, 7.684, 4.996], [3.373, 9.792, 9.824], [7.422, 5.389, 2.661], [9.705, 7.603, 8.101], [0.231, 2.727, 2.784], [9.098, 1.329, 2.23], [0.084, 8.266, 4.029], [1.313, 5.513, 0.432], [10.312, 5.351, 3.727], [5.384, 5.968, 9.364], [6.824, 1.473, 3.952], [8.1, 10.475, 3.409], [3.562, 3.207, 6.299], [5.155, 3.868, 3.841], [3.552, 5.963, 2.364], [7.841, 6.867, 10.503], [10.582, 5.02, 6.648], [6.863, 4.347, 11.235]]}}, "run_times": ["melt and quench on the learned potential PET-MAD-S 1.6 (with VASP's single points, to correct its pressure), 6 runs (99 atoms): 4,988 to 10,899 s each on 4 vCPUs (AMD EPYC, Intel Xeon).", "r²SCAN+rVV10 relaxation in VASP, 6 runs (99 atoms): 509 to 932 s each on 16 vCPUs (AMD EPYC, Intel Xeon).", "r²SCAN response to a field in VASP, 4 runs (99 atoms): 1,117 to 1,963 s each on 16 vCPUs (AMD EPYC, Intel Xeon).", "r²SCAN response to a field in VASP (again, by damped steps, as the Born charges had missed their sum rule), 2 runs (99 atoms): 1,902 to 3,564 s each on 16 vCPUs (AMD EPYC).", "r²SCAN+rVV10 force constants in VASP, 4 runs (99 atoms): 403 to 579 s each on 16 vCPUs (AMD EPYC, Intel Xeon).", "r²SCAN+rVV10 elastic constants in VASP, 6 runs (99 atoms): 728 to 1,362 s each on 16 vCPUs (AMD EPYC, Intel Xeon).", "HSE06 levels in VASP, 4 runs (99 atoms): 156 to 357 s each on 16 vCPUs (AMD EPYC, Intel Xeon).", "r²SCAN optical spectrum in VASP, 4 runs (99 atoms): 549 to 1,049 s each on 16 vCPUs (AMD EPYC, Intel Xeon)."]}